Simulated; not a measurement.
{"formula": "Tl3Sr2CeSe6", "space_group": "C2/m", "property": "relaxed structure and formation energy", "method": {"name": "r²SCAN+rVV10", "program": "our DFT code", "known_error": "On compounds with a large volume per atom in our tests, it missed measured formation enthalpies by 0.06 eV per atom and volumes by 1.7% on average. Its competing phases and elements may have used any of our builds. Put on one zero, their energies agreed within 0.13 meV per atom in nine of ten, but about one magnetic run in fifty ended in another state."}, "notes": ["A learned potential took the relaxation's first steps, and DFT finished it. No distortion of lower symmetry was looked for, except any that an order of spins or orbitals brings, so the crystal may be unstable against one.", "The values with spin–orbit coupling rest on a further run, with no atom moved. All the others leave it out. In our tests on six compounds, our DFT code and VASP differed by 0.01 eV per atom on average in the coupling's effect on the formation energy.", "The hull is built from a list of measured and predicted phases of these elements, in the same method. Most of those were relaxed by a learned potential and then loosely by DFT, which in a few left the potential's cell as it was.", "Without spin–orbit coupling, which lowers free atoms of Tl, Pb, Bi and Po, the cohesive energy is too high.", "The states at the Fermi level are averaged over about 0.1 eV.", "A label such as Tl1 counts that element's sites, in the structure's order.", "Our list of phases has no other structure of this formula, so none was compared.", "r²SCAN leaves the 4f electron of trivalent Ce at the Fermi level, which can make an insulator a metal. A partly filled 4f shell has several states in r²SCAN, and a calculation can end in one that is up to 0.1 eV per atom above the lowest."], "structure": {"cell": {"a": 7.578, "b": 13.095, "c": 7.75, "beta": 109.07}, "sites": [["Tl", "2a", 0, 0, 0], ["Tl", "4g", 0, 0.3302, 0], ["Sr", "4h", 0, 0.1651, 0.5], ["Ce", "2d", 0, 0.5, 0.5], ["Se", "4i", 0.2676, 0, 0.7294], ["Se", "8j", 0.2291, 0.345, 0.7221]], "relaxed_in": "r²SCAN+rVV10", "before_relaxation": {"source": "a calculated one from the Alexandria database", "space_group": "C2/m", "cell": {"a": 7.681, "b": 13.291, "c": 7.861, "beta": 109.1}, "sites": [["Tl", "2a", 0, 0, 0], ["Tl", "4g", 0, 0.3325, 0], ["Sr", "4h", 0, 0.1656, 0.5], ["Ce", "2d", 0, 0.5, 0.5], ["Se", "4i", 0.2668, 0, 0.7247], ["Se", "8j", 0.2278, 0.3455, 0.7191]]}}, "values": {"formation_energy_eV_per_atom": -1.387, "energy_above_hull_meV_per_atom": 66, "cohesive_energy_eV_per_atom": 4.01, "band_gap_eV": 0.0, "states_at_fermi_level_per_eV_per_atom": 0.58, "unenhanced_sommerfeld_coefficient_mJ_per_K2_per_mol_of_atoms": 1.36, "density_g_per_cm3": 6.41, "volume_Å3_per_atom": 30.29, "magnetic_order": "none", "formation_energy_with_spin_orbit_eV_per_atom": -1.356, "band_gap_with_spin_orbit_eV": 0.0, "states_at_fermi_level_with_spin_orbit_per_eV_per_atom": 0.58, "dimensions_of_bonding": 3, "is_polar": false, "nearest_neighbours_Å": {"Ce–Se": 2.85, "Sr–Se": 3.08, "Tl–Se": 3.17}, "neighbours": {"Tl1": "6 Se (4 at 3.18 and 2 at 3.36 Å) [TlSe₆ octahedron, angles 79 to 101°]", "Tl2": "6 Se (2 at 3.17, 2 at 3.18 and 2 at 3.35 Å) [TlSe₆ octahedron, angles 79 to 97°]", "Sr": "6 Se (2 at 3.08, 2 at 3.09 and 2 at 3.10 Å) [SrSe₆ octahedron, angles 81 to 95°]", "Ce": "6 Se (4 at 2.85 and 2 at 2.88 Å) [CeSe₆ octahedron]", "Se1": "1 Ce at 2.88 Å, 2 Sr at 3.10 Å and 3 Tl (2 at 3.17 and 1 at 3.36 Å)", "Se2": "1 Ce at 2.85 Å, 2 Sr at 3.08 and 3.09 Å and 3 Tl (2 at 3.18 and 1 at 3.35 Å)"}, "lowest_mixture_of_other_formulas": [{"formula": "Tl4CeSe4", "space_group": "C2/m", "share_of_atoms": 0.45, "formation_energy_eV_per_atom": -0.947, "structure_is_from": "Alexandria"}, {"formula": "SrSe", "space_group": "Fm-3m", "share_of_atoms": 0.333, "formation_energy_eV_per_atom": -2.388, "structure_is_from": "the Materials Project"}, {"formula": "TlCe2Se6", "space_group": "Immm", "share_of_atoms": 0.15, "formation_energy_eV_per_atom": -1.375, "structure_is_by_analogy": true}, {"formula": "TlSe", "space_group": "I4/mcm", "share_of_atoms": 0.067, "formation_energy_eV_per_atom": -0.371, "structure_is_from": "the Materials Project"}], "energy_above_that_mixture_meV_per_atom": 66}, "notes_on_the_results": {"notes": ["Through its 6 Se, each Tl shares edges with 6 Tl, 4 Sr and 2 Ce, and corners with 4 Sr and 2 Ce. Through its 6 Se, Sr shares edges with 6 Tl, 3 Sr and 3 Ce, and corners with 6 Tl. Through its 6 Se, Ce shares edges with 6 Tl and 6 Sr, and corners with 6 Tl.", "The formation energy is relative to hcp Tl, fcc Sr (ferromagnetic in r²SCAN+rVV10, unlike the real metal; the moments lower that metal by about 8 meV per Sr atom), fcc Ce and trigonal Se.", "No lower state came from starting with parallel or opposed spins. The first, coarse run had moments, which died in the relaxation.", "Its Fermi level lies about 0.4 eV below a gap of about 0.4 eV, with 1 hole between them for every 12 atoms."]}, "run_times": {"relaxation_and_ground_state": ["The learned potential PET-MAD, first guess at the structure, which DFT may not use (12 atoms): 12 s on 4 vCPUs (AMD EPYC).", "Our DFT code, r²SCAN+rVV10 single point (12 atoms, 3×3×3 k-mesh, spin-polarised): 36 s on 4 vCPUs (Intel Xeon).", "Our DFT code, r²SCAN+rVV10 single point, 10 runs (light settings): from 4 s (12 atoms, 100 k-points) to 49 s (24 atoms, 48 k-points, spin-polarised) on 16 vCPUs, summing to 3.0 min.", "Our DFT code, r²SCAN+rVV10 relaxation, 3 runs (12 atoms): from 12 s (256 k-points, 2 steps) to 41 s (96 k-points, spin-polarised, 6 steps) on 16 vCPUs, summing to 89 s.", "Our DFT code, r²SCAN+rVV10 single point with band energies (12 atoms, 135 k-points, bands at 185 k-points): 36 s on 16 vCPUs (Intel Xeon).", "Our DFT code, r²SCAN+rVV10 single point with density of states (12 atoms, 63 k-points, 504-point k-mesh for the density of states): 30 s on 16 vCPUs (Intel Xeon).", "Our DFT code, r²SCAN+rVV10+SOC single point with density of states (12 atoms, 63 k-points, 504-point k-mesh for the density of states): 69 s on 16 vCPUs (Intel Xeon).", "Together these used 1.8 vCPU-hours."]}}